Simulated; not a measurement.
{"formula": "ZrRhZn4", "space_group": "F-43m", "property": "electric field gradients and quadrupole couplings", "method": {"name": "r²SCAN", "program": "dft", "known_error": "In our tests on 74 crystals, none a known magnet or with a U, 83 quadrupole couplings lay typically 10% from the measured ones, but small ones can be far off, and in four salts with nearly degenerate d orbitals Fe's Mössbauer splittings were mostly 1.6 to 3 times too large."}, "notes": ["The gradients are for atoms at rest. Vzz is the tensor's principal value of largest size. A coupling is the size of eQVzz/h, for the isotope's tabulated quadrupole moment Q (Stone, IAEA, INDC(NDS)-0833, 2021).", "The gradients are those of the magnetic state, whose order, uneven filling of the orbitals or slight distortion can give a site a gradient or an asymmetry that the structure's symmetry forbids. Where it makes a site's atoms differ, the largest is given. An NQR line leaves out the hyperfine field of that order, which would split it.", "The remaining notes are on the crystal's structure and ground state.", "r²SCAN can give a metal moments that are too large, or that the real one lacks, and can choose the wrong order."], "values": {"sites": {"Zr": {"Vzz_1e21_V_per_m2": 0.0}, "Rh": {"Vzz_1e21_V_per_m2": 0.0}, "Zn": {"Vzz_1e21_V_per_m2": -0.62, "asymmetry": 0.0, "Vzz_axis": "along ⟨111⟩", "isotope": "67Zn", "quadrupole_coupling_size_MHz": 1.83, "highest_NQR_line_MHz": 0.549}}}, "structure": {"cell": {"a": 7.057}, "sites": [["Zr", "4a", 0, 0, 0], ["Rh", "4c", 0.25, 0.25, 0.25], ["Zn", "16e", 0.6247, 0.6247, 0.6247]], "relaxed_in": "r²SCAN", "starting_structure": "a calculated one from the Alexandria database"}, "ground_state": {"method": "r²SCAN", "program": "dft", "energy_above_hull_meV_per_atom": 62, "magnetic_order": "ferromagnetic"}, "notes_on_the_results": {"notes": ["Among the atoms of Zn, Vzz lies along 4 different directions."]}, "run_times": {"this_property": ["r²SCAN single point with electric field gradients (6 atoms, 17×17×17 k-mesh, spin-polarised): 22 s on 16 vCPUs (AMD EPYC).", "r²SCAN single point with electric field gradients (6 atoms, 13×13×13 k-mesh, spin-polarised): 54 s on 4 vCPUs (Intel Xeon).", "Together these used 9.5 vCPU-minutes."]}}